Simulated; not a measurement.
{"formula": "Ge0.938Zn0.062Se", "space_group": "Pnma", "property": "random alloy", "of": {"alloy": "Ge1-xZnxSe", "x": 0.062}, "method": {"name": "r²SCAN+rVV10 on a special quasirandom cell of 96 atoms, at 0 K and without the entropy of mixing; the gap is HSE06's without spin–orbit coupling, self-consistent on one k-point, plus what a dense mesh adds in the end members, and with degenerate band edges averaged", "program": "The DFT code, and icet 4.0 for the arrangement", "known_error": "In our tests on 150 semiconductors to which it gave 1 to 4 eV, HSE06 missed the measured gap by 0.3 eV on average, and was up to about 1 eV too narrow in ionic ones."}, "notes": ["A point with no name holds a band edge of an end member, and in the alloy may lie on a valley's slope.", "In our tests two codes' mixing energies differed by up to 1.3 meV per atom, which here would be 0.04 eV in the interaction parameter.", "The cell holds only 3 Zn atoms, so it is a rough stand-in for a random alloy.", "The distances are means over each shared site's 3 nearest atoms.", "The formation energy is relative to diamond Ge, hcp Zn and trigonal Se.", "Coordinates of k are in the reciprocal axes of the conventional cell."], "caution": "Some of these results are doubtful; see the notes after them.", "values": {"band_gap_eV": 1.52, "band_gap_with_spin_orbit_eV": 1.5, "gap_type": null, "valence_top_at": "Γ", "conduction_bottom_at": "Γ", "gaps_to_the_conduction_edge_at_other_points_eV": {"near k = (0, 0.38, 0)": 1.54, "near k = (0, 0.31, 0.23)": 1.67}, "bowing_at_this_x_eV": null, "end_members_gaps_in_this_structure_eV": {"GeSe": 1.36}, "mixing_energy_meV_per_atom": 15.6, "interaction_parameter_eV_per_shared_site": 0.532, "formation_energy_eV_per_atom": -0.227, "density_g_per_cm3": 5.26, "volume_Å3_per_atom": 23.87, "volume_above_vegards_law_percent": 0.4, "mean_nearest_neighbour_distances_Å": {"Ge–Se": 2.56, "Zn–Se": 2.37}}, "structure": {"cell": {"a": 11.03, "b": 3.805, "c": 4.551}, "sites": [[{"Ge": 0.938, "Zn": 0.062}, "4c", 0.129, 0.25, 0.1239], ["Se", "4c", 0.3529, 0.25, 0.9908]], "relaxed_in": "r²SCAN+rVV10", "starting_structure": "one between the relaxed GeSe and ZnSe, both begun in the structure of GeSe, which is a measured one from the Crystallography Open Database"}, "ground_state": {"method": "r²SCAN+rVV10", "program": "dft", "energy_above_hull_meV_per_atom": 52}, "notes_on_the_results": {"notes": ["The direct and indirect gaps are too close to tell which is the smaller.", "The gap with spin–orbit coupling is HSE06's, less the 0.02 eV that the coupling takes from r²SCAN+rVV10's gap in this cell.", "The bowing has no value, since the end members' structures differ too much. Taken as they stand, the gaps would give −1.53 eV.", "In the form that it relaxes to, ZnSe has a gap of 2.52 eV.", "ZnSe keeps this space group, but differs much from GeSe in its atoms' places or its cell's shape, and the mixing energy and Vegard's law are taken from that form.", "Among measured and predicted phases the hull is of GeSe (R-3m) and ZnSe (F-43m), and lies 36 meV per atom below those end members.", "The structure is the supercell's average, in GeSe's symmetry, and the atoms lie up to 0.80 Å from its sites. A learned potential took the relaxation's first steps, and DFT finished it.", "The GeSe on the hull lies 29 meV per atom below a measured form, which is in space group Pnma (COD 1528768)."]}, "run_times": {"this_property": ["r²SCAN+rVV10 single point (8 atoms, 50 k-points, spin-polarised): 8 s on 4 vCPUs (AMD EPYC 9R45).", "r²SCAN+rVV10 relaxation, 2 runs (8 atoms, 9 steps): 18 s (50 k-points) and 29 s (210 k-points) on 4 vCPUs.", "r²SCAN+rVV10 single point with band energies, 2 runs (8 atoms, 60 k-points): 6 s (bands at 11 k-points) and 15 s (bands at 84 k-points) on 4 vCPUs (Intel Xeon).", "The learned potential PET-MAD, first guess at the structure, which DFT may not use (8 atoms): 20 s on 4 vCPUs (AMD EPYC).", "r²SCAN+rVV10 single point, 6 runs (8 atoms): from 8 s (50 k-points, spin-polarised) to 13 s (96 k-points) on 4 vCPUs (AMD EPYC), summing to 65 s.", "r²SCAN+rVV10 relaxation, 4 runs (8 atoms): from 8 s (36 k-points, 2 steps) to 30 s (72 k-points, 15 steps) on 4 vCPUs (AMD EPYC), summing to 61 s.", "r²SCAN+rVV10 relaxation (96 atoms, 2×2×2 k-mesh, 8 steps): 4.0 min on 16 vCPUs (AMD EPYC).", "r²SCAN+rVV10 single point with band energies, 4 runs (8 atoms): from 6 s (48 k-points, bands at 4 k-points) to 14 s (48 k-points, bands at 87 k-points) on 4 vCPUs (AMD EPYC), summing to 34 s.", "r²SCAN+rVV10 single point with band energies (96 atoms, 1 k-point, bands at 6 k-points): 72 s on 16 vCPUs (AMD EPYC).", "The learned potential PET-MAD, relaxations of the shaken end members, with the choice of their supercell (96 atoms): 94 s on 4 vCPUs (AMD EPYC).", "HSE06 single point with band energies, 4 runs (8 atoms, bands at 6 k-points): from 18 s (108 k-points) to 20 s (12 k-points) on 16 vCPUs (AMD EPYC), summing to 74 s.", "icet and the learned potential PET-MAD, search for a special quasirandom structure, and its relaxation to start DFT from (96 atoms): 2.3 min on 4 vCPUs (AMD EPYC).", "r²SCAN+rVV10+SOC single point with band energies, 2 runs (8 atoms, 12 k-points, bands at 6 k-points): 14 s each on 4 vCPUs (AMD EPYC).", "r²SCAN+rVV10+SOC single point with band energies (96 atoms, 1 k-point, bands at 1 k-point): 2.0 min on 16 vCPUs (AMD EPYC).", "HSE06 single point with unfolded bands (96 atoms, 1 k-point, bands at 5 k-points): 57 min on 32 vCPUs (AMD EPYC).", "Together these used 33 vCPU-hours.", "Its runs, timed or not, include those on its pure end members."]}}